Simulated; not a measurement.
{"formula": "Cs2AgNbO4", "space_group": "I-4", "property": "relaxed structure and formation energy", "method": {"name": "r²SCAN", "program": "dft", "known_error": "On oxides and halides in our tests, it missed measured formation enthalpies by 0.07 eV per atom and volumes by 1% on average. Its competing phases and elements may have used any of our builds. Put on one zero, their energies agreed within 0.13 meV per atom in nine of ten, but about one magnetic run in fifty ended in another state."}, "notes": ["A learned potential took the relaxation's first steps, and DFT finished it. No distortion of lower symmetry was looked for, except any that an order of spins or orbitals brings, so the crystal may be unstable against one.", "The hull is built from a list of measured and predicted phases of these elements, in the same method. Most of those were relaxed by a learned potential and then loosely by DFT, which in a few left the potential's cell as it was.", "In our tests the cohesive energies of 22 transition metals missed by 0.4 eV per atom on average, and a compound carries its elements' errors in proportion.", "A label such as Cs1 counts that element's sites, in the structure's order.", "The formation energy is relative to bcc Cs, fcc Ag, bcc Nb and O₂ molecules.", "Our list of phases has no other structure of this formula, so none was compared.", "r²SCAN puts Cu's and Ag's filled d levels too high, so such a compound's gap is typically 0.8 to 1.5 eV too narrow, and can close."], "values": {"formation_energy_eV_per_atom": -2.012, "energy_above_hull_meV_per_atom": 58, "cohesive_energy_eV_per_atom": 4.77, "band_gap_eV": 2.96, "gap_is_direct": false, "least_direct_gap_eV": 3.55, "density_g_per_cm3": 5.15, "volume_Å3_per_atom": 21.4, "magnetic_order": "none", "dimensions_of_bonding": 3, "is_polar": false, "nearest_neighbours_Å": {"Nb–O": 1.86, "Ag–O": 2.33, "Cs–O": 2.95}, "neighbours": {"Cs1": "8 O (4 at 2.95 and 4 at 3.72 Å) [4 more O at 4.39 Å]", "Cs2": "8 O (4 at 3.29 and 4 at 3.35 Å)", "Ag": "4 O at 2.33 Å [AgO₄, with angles of 99 and 133°]", "Nb": "4 O at 1.86 Å [NbO₄ tetrahedron]", "O": "1 Nb at 1.86 Å, 1 Ag at 2.33 Å (Nb–O–Ag 132°) and 4 Cs at 2.95 to 3.72 Å"}, "shortest_distances_of_other_pairs_Å": {"Cs–Cs": 3.84, "Cs–Ag": 3.84, "Cs–Nb": 3.84, "Ag–Nb": 3.84}, "lowest_mixture_of_other_formulas": [{"formula": "Cs3NbO4", "space_group": "Pnma", "share_of_atoms": 0.5, "formation_energy_eV_per_atom": -2.375, "structure_is_from": "Alexandria"}, {"formula": "CsNbO3", "space_group": "P2_1/c", "share_of_atoms": 0.312, "formation_energy_eV_per_atom": -2.732, "structure_is_from": "the Materials Project"}, {"formula": "Ag2O", "space_group": "Pn-3m", "share_of_atoms": 0.188, "formation_energy_eV_per_atom": -0.148, "structure_is_from": "the Materials Project"}], "energy_above_that_mixture_meV_per_atom": 58}, "structure": {"cell": {"a": 6.564, "c": 7.946}, "sites": [["Cs", "2a", 0, 0, 0], ["Cs", "2c", 0, 0.5, 0.25], ["Ag", "2b", 0, 0, 0.5], ["Nb", "2d", 0, 0.5, 0.75], ["O", "8g", 0.1222, 0.302, 0.6172]], "relaxed_in": "r²SCAN", "before_relaxation": {"source": "a calculated one from the Alexandria database", "space_group": "I-4", "cell": {"a": 6.634, "c": 8.171}, "sites": [["Cs", "2a", 0, 0, 0], ["Cs", "2c", 0, 0.5, 0.25], ["Ag", "2b", 0, 0, 0.5], ["Nb", "2d", 0, 0.5, 0.75], ["O", "8g", 0.1242, 0.3018, 0.6186]]}}, "notes_on_the_results": {"notes": ["Through its 4 O, Ag shares corners with 4 Nb. Through its 4 O, Nb shares corners with 4 Ag. That count leaves out Cs.", "No moments survive from a start with parallel spins.", "The band gap is indirect, from a point near k = (0.83, 0.17, 0) to Γ. The least direct gap lies at the zone-boundary point k = (0, 0, 1). Here k is in the reciprocal axes of the conventional cell."]}, "run_times": {"relaxation_and_ground_state": ["The learned potential PET-MAD, first guess at the structure, which DFT may not use (8 atoms): 10 s on 4 vCPUs (AMD EPYC).", "r²SCAN single point, 2 runs (8 atoms): 15 s (6×6×6 k-mesh) and 16 s (4×4×4 k-mesh, spin-polarised) on 4 vCPUs (Intel Xeon).", "r²SCAN relaxation (8 atoms, 4×4×4 k-mesh, 5 steps): 17 s on 4 vCPUs (Intel Xeon).", "r²SCAN single point with band energies, 2 runs (8 atoms, 4×4×4 k-mesh): 13 s (bands at 32 k-points) and 24 s (bands at 76 k-points) on 4 vCPUs (Intel Xeon).", "Together these used 6.3 vCPU-minutes."]}}